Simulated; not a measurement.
{"material": "amorphous Si₉₅Ba₅ oxide", "family": "silicate glasses and oxynitrides", "design": {"base": "Si", "second": "Ba", "second_percent": 5, "third": null, "third_percent": 0, "fourth": null, "fourth_percent": 0, "nitrogen": 0}, "nominal_atomic_percent": {"Ba": 1.69, "O": 66.1, "Si": 32.2}, "method": "One cell of this glass, which learned potentials quenched from the melt and DFT then relaxed. One cell's values scatter about the glass's. Springs kept the hot anions from pairing. So fast a quench leaves more disorder than a real glass has, and the composition may really crystallise or unmix. VASP then calculated the cells in r²SCAN+rVV10 at one k-point, without spin. A cell counts as relaxed if no force is over 0.15 eV/Å. A learned potential proposes how the ions follow a strain or a field, and directions in which it slides are pinned. That can leave one cell's modulus a fifth too high. The moduli are Voigt's averages, an upper bound. Neighbours are counted within 1.32 times the cation's usual distance to its three nearest anions, and their means are over the cations. The mean bond length averages each kind of bond's median. The formation energy is from the elements' crystals and molecules, whose runs had their own cutoff and k-meshes, with no correction. The electrons' responses are plain r²SCAN's. The spectrum is of independent electrons on a finer mesh, with the empty bands raised by HSE06's shift. Tauc's line is fitted where α is 30,000 to 200,000 per cm, and no gap is given where it ends well below the cells' lowest transitions. The index is at 633 nm, from ε∞ in a finite field, with that spectrum's dispersion.", "check_against_measurements": {"summary": "Against measurements on dense films and bulk glasses of oxides and oxynitrides, this method's mean error, and its root-mean-square error in a change, were: density 1% low and 5% (45 cases); Young's modulus 18% low and 21% (29 cases); index 1% high and 3% (34 cases); dielectric constant κ 3% low and 37% (76 cases); Tauc gap 13% low and 23% (31 cases, and 1 with no value). Over amorphous materials of all sorts, they were 1% high and 2% for 50 bond lengths, and 1% high and 13% for 53 coordination numbers. No formation energy or thermal conductivity was compared.", "properties": {"density": {"bar": "met", "least_change_taken_as_resolved": "12%"}, "Young's modulus": {"bar": "missed, with an error in a change of 21% (23% among films), against a bar of 11% and 64% for predicting no change", "least_change_taken_as_resolved": "26%"}, "refractive index": {"bar": "missed, with an error in a change of 4.1% among films, against a bar of 3.5% and 19% for predicting no change", "least_change_taken_as_resolved": "7%"}, "dielectric constant κ": {"bar": "missed, with an error in a change of 37% (45% among films), against a bar of 15% and 90% for predicting no change", "least_change_taken_as_resolved": "45%"}, "Tauc gap": {"bar": "missed, with an error in a change of 23%, against a bar of 9% and 39% for predicting no change", "least_change_taken_as_resolved": "26%"}, "mean bond length": {"bar": "missed, with an error in a change of 2.7% among films, against a bar of 2% and 22% for predicting no change", "least_change_taken_as_resolved": "4%"}, "mean coordination number": {"bar": "missed, with an error in a change of 13% (15% among films), against a bar of 10% and 69% for predicting no change", "least_change_taken_as_resolved": "17%"}}}, "atoms_in_the_cell": {"Ba": 1, "O": 67, "Si": 33}, "density_g_per_cm3": 2.501, "youngs_modulus_gpa": 81.767, "mean_coordination": 4.147, "mean_bond_length_angstrom": 1.696, "formation_energy_ev_per_atom": -2.977, "static_dielectric_constant": 4.4, "refractive_index": 1.507, "tauc_gap_ev": 7.299, "bulk_modulus_gpa": 48.994, "shear_modulus_gpa": 33.461, "electronic_dielectric_constant": 2.246, "hse06_gap_between_levels_at_gamma_ev": 6.12, "failures": [], "structure_from_the_learned_potential": {"cubic_cell_side_angstrom": 11.253, "positions_angstrom": {"Ba": [[10.363, 7.312, 0.897]], "O": [[2.86, 6.861, 5.88], [10.755, 9.611, 10.44], [4.571, 8.505, 4.622], [7.376, 4.969, 2.154], [2.669, 9.39, 6.289], [3.693, 0.313, 5.365], [8.456, 2.338, 7.25], [11.074, 2.186, 7.545], [7.495, 2.516, 10.351], [6.694, 0.348, 8.139], [3.099, 5.635, 10.228], [3.213, 6.937, 2.203], [8.505, 11.237, 3.359], [5.25, 4.223, 5.819], [7.366, 5.136, 10.142], [6.268, 7.474, 9.279], [0.018, 11.056, 8.448], [1.15, 0.332, 6.161], [5.306, 5.765, 7.841], [5.881, 1.733, 6.177], [1.768, 7.663, 0.216], [6.231, 6.905, 5.713], [10.363, 7.016, 7.632], [9.0, 0.322, 9.795], [7.139, 9.264, 4.587], [0.553, 6.239, 9.645], [0.636, 9.853, 1.469], [0.192, 3.74, 3.416], [2.189, 1.345, 8.28], [4.298, 2.486, 4.179], [2.728, 3.024, 10.203], [6.519, 7.331, 3.073], [8.865, 7.243, 9.763], [0.847, 3.002, 1.033], [4.835, 8.25, 7.245], [2.685, 7.986, 9.104], [9.267, 9.384, 8.276], [1.231, 5.352, 7.354], [1.647, 10.287, 4.049], [5.26, 5.956, 1.179], [7.937, 0.198, 5.858], [6.457, 0.094, 10.627], [4.388, 5.027, 3.511], [2.235, 10.163, 10.465], [9.798, 4.247, 1.395], [10.138, 3.769, 5.751], [0.457, 0.693, 11.178], [9.342, 5.18, 3.78], [0.471, 5.825, 4.971], [3.049, 9.497, 2.016], [4.573, 10.098, 9.181], [0.706, 5.665, 1.587], [8.332, 0.952, 0.984], [8.456, 2.666, 3.022], [4.586, 1.413, 9.276], [3.309, 4.324, 1.211], [2.628, 4.318, 5.312], [5.138, 3.886, 10.576], [7.757, 7.434, 7.368], [10.575, 1.211, 2.288], [1.909, 0.756, 2.091], [5.977, 0.33, 4.026], [4.149, 8.475, 11.227], [3.784, 3.485, 7.856], [10.102, 4.457, 8.253], [7.454, 7.136, 0.581], [6.352, 3.499, 8.263]], "Si": [[3.764, 8.216, 6.027], [3.077, 8.135, 1.15], [6.668, 6.379, 1.801], [9.865, 3.179, 7.222], [11.157, 5.722, 8.207], [7.825, 0.974, 10.727], [7.341, 6.761, 10.21], [8.965, 1.221, 2.431], [3.467, 9.194, 9.914], [6.584, 3.758, 9.854], [3.973, 5.524, 2.06], [2.032, 6.82, 10.057], [3.314, 2.308, 8.873], [7.265, 1.239, 6.902], [4.112, 4.003, 4.714], [10.696, 4.649, 4.53], [6.09, 7.174, 7.468], [5.551, 0.133, 9.275], [2.318, 10.724, 5.464], [0.793, 0.931, 7.607], [10.002, 10.45, 9.216], [0.778, 10.36, 11.136], [1.83, 10.433, 2.478], [7.377, 10.847, 4.457], [0.165, 4.227, 1.838], [0.626, 1.459, 1.352], [5.17, 4.239, 7.421], [8.708, 4.22, 2.603], [1.835, 5.628, 5.864], [3.579, 4.221, 10.87], [9.048, 7.781, 8.211], [4.96, 1.212, 4.929], [6.133, 7.968, 4.532]]}}, "structure_relaxed_by_dft": {"cubic_cell_side_angstrom": 11.235, "positions_angstrom": {"Ba": [[10.339, 7.332, 0.872]], "O": [[2.859, 6.842, 5.897], [10.742, 9.594, 10.411], [4.549, 8.496, 4.618], [7.353, 4.959, 2.151], [2.648, 9.381, 6.287], [3.682, 0.306, 5.336], [8.434, 2.336, 7.245], [11.057, 2.195, 7.54], [7.487, 2.511, 10.335], [6.691, 0.339, 8.127], [3.094, 5.612, 10.228], [3.211, 6.937, 2.21], [8.51, 11.208, 3.352], [5.25, 4.217, 5.817], [7.355, 5.133, 10.13], [6.252, 7.477, 9.267], [0.012, 11.033, 8.412], [1.139, 0.352, 6.129], [5.267, 5.768, 7.84], [5.858, 1.722, 6.174], [1.772, 7.658, 0.217], [6.208, 6.89, 5.707], [10.36, 7.002, 7.62], [8.987, 0.321, 9.772], [7.125, 9.244, 4.585], [0.547, 6.222, 9.65], [0.652, 9.839, 1.451], [0.189, 3.745, 3.409], [2.186, 1.328, 8.26], [4.302, 2.487, 4.163], [2.723, 2.998, 10.2], [6.477, 7.319, 3.064], [8.856, 7.23, 9.748], [0.845, 3.018, 1.019], [4.83, 8.255, 7.236], [2.685, 7.952, 9.079], [9.237, 9.363, 8.255], [1.23, 5.319, 7.363], [1.64, 10.262, 4.029], [5.24, 5.943, 1.166], [7.925, 0.199, 5.845], [6.45, 0.086, 10.617], [4.384, 5.036, 3.518], [2.239, 10.142, 10.421], [9.78, 4.251, 1.389], [10.115, 3.772, 5.75], [0.469, 0.699, 11.143], [9.325, 5.183, 3.777], [0.477, 5.817, 4.984], [3.069, 9.498, 2.002], [4.572, 10.073, 9.155], [0.711, 5.682, 1.592], [8.33, 0.944, 0.984], [8.449, 2.661, 3.021], [4.584, 1.405, 9.258], [3.299, 4.304, 1.231], [2.628, 4.3, 5.314], [5.13, 3.865, 10.576], [7.745, 7.387, 7.359], [10.575, 1.215, 2.277], [1.926, 0.768, 2.072], [5.977, 0.333, 4.009], [4.156, 8.452, 11.2], [3.769, 3.478, 7.849], [10.073, 4.451, 8.262], [7.436, 7.13, 0.58], [6.339, 3.503, 8.254]], "Si": [[3.746, 8.208, 6.028], [3.084, 8.128, 1.148], [6.647, 6.367, 1.795], [9.84, 3.179, 7.221], [11.139, 5.704, 8.212], [7.817, 0.97, 10.712], [7.327, 6.756, 10.195], [8.966, 1.218, 2.428], [3.47, 9.164, 9.881], [6.573, 3.752, 9.847], [3.96, 5.517, 2.063], [2.031, 6.798, 10.049], [3.306, 2.292, 8.862], [7.25, 1.236, 6.892], [4.112, 4.0, 4.71], [10.676, 4.648, 4.531], [6.073, 7.164, 7.463], [5.547, 0.123, 9.262], [2.302, 10.708, 5.445], [0.788, 0.934, 7.584], [9.982, 10.431, 9.188], [0.789, 10.347, 11.099], [1.842, 10.426, 2.461], [7.373, 10.826, 4.443], [0.167, 4.241, 1.829], [0.639, 1.473, 1.335], [5.15, 4.241, 7.418], [8.693, 4.219, 2.6], [1.837, 5.608, 5.876], [3.57, 4.197, 10.87], [9.038, 7.759, 8.191], [4.952, 1.205, 4.912], [6.108, 7.955, 4.525]]}}, "run_times": ["melt and quench on the learned potential PET-MAD-S 1.6 (with VASP's single points, to correct its pressure), 6 runs (100 to 101 atoms): 7,612 to 9,071 s each on 4 vCPUs (AMD EPYC).", "r²SCAN+rVV10 relaxation in VASP, 6 runs (100 to 101 atoms): 300 to 1,019 s each on 16 vCPUs (AMD EPYC, Intel Xeon).", "r²SCAN response to a field in VASP, 4 runs (100 to 101 atoms): 757 to 1,779 s each on 16 vCPUs (AMD EPYC, Intel Xeon).", "r²SCAN response to a field in VASP (again, by damped steps, as the Born charges had missed their sum rule), 3 runs (100 atoms): 963 to 2,771 s each on 16 vCPUs (AMD EPYC, Intel Xeon).", "r²SCAN+rVV10 force constants in VASP, 4 runs (100 to 101 atoms): 391 to 800 s each on 16 vCPUs (AMD EPYC, Intel Xeon).", "r²SCAN+rVV10 elastic constants in VASP, 6 runs (100 to 101 atoms): 617 to 1,692 s each on 16 vCPUs (AMD EPYC, Intel Xeon).", "HSE06 levels in VASP, 4 runs (100 to 101 atoms): 147 to 265 s each on 16 vCPUs (AMD EPYC).", "r²SCAN optical spectrum in VASP, 4 runs (100 to 101 atoms): 500 to 1,384 s each on 16 vCPUs (AMD EPYC, Intel Xeon)."]}